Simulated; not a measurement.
{"formula": "Y2Ir5P2", "space_group": "P4/mmm", "property": "orbital make-up of the electronic states", "method": {"name": "r²SCAN, with Löwdin's projections of the states", "program": "our DFT code", "known_error": "In our tests on 61 crystals, our DFT code and VASP agreed within 0.05 eV on a centre and 1 point on a share nine times in ten, but another choice of orbitals often changes a share by 10 to 60% of itself, and typically moves a centre by 0.1 eV, or by 0.3 for an early metal's d and 0.7 for a metal's p."}, "notes": ["Our DFT code projects the states on free atoms' orbitals, made orthogonal by Löwdin's method, and our own script averages over energy, so counts and shares are approximate.", "A shell's centre is the mean energy of the middle 80% of its filled states, over all its element's atoms, and its marks are the means around their 10% and 90% points. Its count includes its share of the bonds, so a formally empty shell has one too.", "Energies are from the Fermi level, and states are counted down to −12 eV, or −17 for Y 4d and P 3p. A shell may have gaps between its marks, so its centre is a mean and needn't be a level. Weight in a distant band can pull a mark far out, and the centre too.", "Densities of states are of both spins, and are converged to about 5%, except beside narrow peaks and in dips. Those at the Fermi level are averaged over about 0.1 eV, so beside a steep edge they take in its tail.", "The rest of the states lies in shells that aren't named, such as most elements' outer s, or in no orbital, as between the atoms. Most metals' empty p shells aren't projected on, so their neighbours' counts and shares take in part of that weight.", "The d shell of Y is wide enough to take in part of the neighbours' states, so its weight in the filled states and at the Fermi level can be too high.", "These states are calculated without spin–orbit coupling, which would split Ir 5d."], "structure": {"cell": {"a": 4.081, "c": 8.71}, "sites": [["Y", "1a", 0, 0, 0], ["Y", "1b", 0, 0, 0.5], ["Ir", "1c", 0.5, 0.5, 0], ["Ir", "4i", 0, 0.5, 0.2398], ["P", "2h", 0.5, 0.5, 0.3641]], "relaxed_in": "r²SCAN", "starting_structure": "a calculated one from the Alexandria database"}, "values": {"filled_shells": {"Y 4d": {"electrons_per_atom": 2.2, "centre_eV": -3.25, "lower_mark_eV": -7.3, "upper_mark_eV": -0.9}, "Ir 5d": {"electrons_per_atom": 7.9, "centre_eV": -2.99, "lower_mark_eV": -5.6, "upper_mark_eV": -1.0}, "P 3p": {"electrons_per_atom": 3.4, "centre_eV": -5.85, "lower_mark_eV": -8.3, "upper_mark_eV": -1.8}}, "states_at_the_fermi_level_per_eV_per_atom": 0.3, "mean_states_per_eV_per_atom_in_ranges_from_the_fermi_level": {"−1.5 to 0 eV": 0.76, "−0.3 to 0 eV": 0.41, "0 to 0.3 eV": 0.25, "0 to 1.5 eV": 0.31}, "shares_at_the_fermi_level_percent": {"Ir 5d": 69, "Y 4d": 9, "P 3p": 7, "the rest": 15}, "states_at_the_fermi_level_per_eV_per_atom_of_its_element": {"Y 4d": 0.13, "Ir 5d": 0.37, "P 3p": 0.092}}, "ground_state": {"method": "r²SCAN", "program": "our DFT code", "energy_above_hull_meV_per_atom": 11, "magnetic_order": "none"}, "notes_on_the_results": {"notes": ["Within 1.5 eV of the Fermi level the density of states, per eV and atom and averaged over about 0.1 eV, is highest (1.34) at −1.05 eV. Within 1.5 eV of the Fermi level it is lowest (0.22) at +0.30 eV."]}, "run_times": {"this_property": ["Our DFT code, r²SCAN single point with density of states (9 atoms, 324 k-points, 2,048-point k-mesh for the density of states): 13 s on 16 vCPUs (AMD EPYC)."]}}